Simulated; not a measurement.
{"series": "A film of polar (Pca2₁) ZrO₂ (001), 8 cation planes thick, at the polar bulk's lattice, between two like electrodes, with 1/2 O removed and 1/2 N added for each outermost cation at the top face", "what_changes": "both electrodes", "about": "These values are gathered from the members' own records, and the series may have further members that aren't given here. A pair of members is compared in the methods that have both. The methods disagree on it if two put it in opposite orders, each by more than any stated margin, and it's otherwise too close to tell if one is within that margin. Signs are counted likewise. A percentage is null where the mean size is within the margin. Agreement between methods doesn't show that they're right.", "quantities": [{"quantity": "the electron barrier at the top electrode, with the polarisation pointing towards it, with HSE06's band edges, in eV", "methods_and_checks": ["Each is a shorted, periodic stack at 0 K, relaxed in r²SCAN+rVV10 in VASP from one domain, with interfaces that the learned potential PET-MAD proposed. The other methods are single points on that structure. The electrodes are strained onto the film, by amounts and in cells that can differ between members. An alloy is one ordered arrangement. A stack with an electrode of pure Fe, Co or Ni has collinear spin, and any other has no spin, even if it's magnetic. A barrier is the distance from the Fermi level to the film's band edge, extrapolated to its outermost cations along the straight line of the electrostatic potential at its middle's atoms, whose slope is the field. In a polar (001) fluorite that line is fitted with a tail from each face, which falls to 31% a plane, so its field is the one that the middle would have without the faces' distortions. The values with HSE06's edges are r²SCAN+rVV10's, moved by HSE06's shift of the edge in the film's bulk, so for one bulk their changes are r²SCAN+rVV10's own. These ideal interfaces miss our marks against measured ones, which are rough, oxidised and full of defects. Our 52 barriers with HSE06's edges are a mean of 0.6 eV (28%) off, counting three that we couldn't calculate as wholly wrong, and their changes between electrodes 0.47 eV (94%), with 71% of signs right. In GaN the Fermi level always came out too near the valence band, by up to 1.2 eV. In our own tests, HSE06 in the whole stack differed from its edges alone by a mean of 0.15 eV, and by up to 0.7 (25%). An electrode twice as thick moved two stacks' barriers by up to 0.07 eV (3%), and Quantum ESPRESSO matched VASP's PBEsol barriers to a mean of 0.01 eV (under 1%). Faces of nearly the same energy can have very different barriers, and the search can miss a lower one. Between HfO₂, Hf₀.₅Zr₀.₅O₂ and ZrO₂ on one electrode, beyond the usual shift between those films, 30% of the barriers differed by over 0.25 eV (14% of their mean), and the worst by 2.5 eV, which can reverse the change on switching. So such a difference may come from the face that was found, and not from the film or electrode."], "members": [{"member": "Mo(110)", "note": "Its cell has 80 Å², with an electrode strained by up to 3%. The film is reconstructed at the face that the polarisation points towards, which can move a barrier by several tenths of an eV. It has doubts on the k-mesh.", "HSE06's edges on r²SCAN+rVV10's line-up": 1.02}, {"member": "Ti-ended TiN(111)", "note": "Its cell has 80 Å², with an electrode strained by up to 2%. The film is reconstructed at the face that the polarisation points towards, which can move a barrier by several tenths of an eV. It has doubts on spin, carriers that may spill into the film in r²SCAN+rVV10 and a barrier that electrons in the film probably pin.", "HSE06's edges on r²SCAN+rVV10's line-up": 0.6}, {"member": "W(110)", "note": "Its cell has 80 Å², with an electrode strained by up to 3%.", "HSE06's edges on r²SCAN+rVV10's line-up": 1.75}]}, {"quantity": "the electron barrier at the top electrode, with the polarisation pointing towards it, in eV", "methods_and_checks": ["Each is a shorted, periodic stack at 0 K, relaxed in r²SCAN+rVV10 in VASP from one domain, with interfaces that the learned potential PET-MAD proposed. The other methods are single points on that structure. The electrodes are strained onto the film, by amounts and in cells that can differ between members. An alloy is one ordered arrangement. A stack with an electrode of pure Fe, Co or Ni has collinear spin, and any other has no spin, even if it's magnetic. A barrier is the distance from the Fermi level to the film's band edge, extrapolated to its outermost cations along the straight line of the electrostatic potential at its middle's atoms, whose slope is the field. In a polar (001) fluorite that line is fitted with a tail from each face, which falls to 31% a plane, so its field is the one that the middle would have without the faces' distortions. These ideal interfaces miss our marks against measured ones, which are rough, oxidised and full of defects. Our 52 barriers with HSE06's edges are a mean of 0.6 eV (28%) off, counting three that we couldn't calculate as wholly wrong, and their changes between electrodes 0.47 eV (94%), with 71% of signs right. In GaN the Fermi level always came out too near the valence band, by up to 1.2 eV. In our own tests, HSE06 in the whole stack differed from its edges alone by a mean of 0.15 eV, and by up to 0.7 (25%). An electrode twice as thick moved two stacks' barriers by up to 0.07 eV (3%), and Quantum ESPRESSO matched VASP's PBEsol barriers to a mean of 0.01 eV (under 1%). Faces of nearly the same energy can have very different barriers, and the search can miss a lower one. Between HfO₂, Hf₀.₅Zr₀.₅O₂ and ZrO₂ on one electrode, beyond the usual shift between those films, 30% of the barriers differed by over 0.25 eV (14% of their mean), and the worst by 2.5 eV, which can reverse the change on switching. So such a difference may come from the face that was found, and not from the film or electrode."], "members": [{"member": "Mo(110)", "note": "Its cell has 80 Å², with an electrode strained by up to 3%. The film is reconstructed at the face that the polarisation points towards, which can move a barrier by several tenths of an eV. It has doubts on the k-mesh.", "r²SCAN+rVV10": 0.61, "PBEsol": 0.51, "LDA": 0.48, "RPBE": 0.54, "TASK": 0.75}, {"member": "Ti-ended TiN(111)", "note": "Its cell has 80 Å², with an electrode strained by up to 2%. The film is reconstructed at the face that the polarisation points towards, which can move a barrier by several tenths of an eV. It has doubts on spin, carriers that may spill into the film in r²SCAN+rVV10 and a barrier that electrons in the film probably pin.", "r²SCAN+rVV10": 0.19, "PBEsol": 0.2, "LDA": 0.2, "RPBE": 0.16, "TASK": 0.07}, {"member": "W(110)", "note": "Its cell has 80 Å², with an electrode strained by up to 3%.", "r²SCAN+rVV10": 1.34, "PBEsol": 1.12, "LDA": 1.07, "RPBE": 1.18, "TASK": 1.63}], "agreement": {"margin": 0.05, "all methods": {"on_each_member's_sign": {"agree": 3, "disagree": 0}, "on_each_pair's_order": {"agree": 3, "disagree": 0}}, "PBEsol against r²SCAN+rVV10": {"on_each_member's_sign": {"agree": 3, "disagree": 0}, "on_each_pair's_order": {"agree": 3, "disagree": 0}, "mean_difference": -0.103, "mean_absolute_difference_as_percent_of_the_mean_size": 15.4, "mean_absolute_difference_in_changes_between_members_as_percent_of_their_mean_size": 20.0}, "LDA against r²SCAN+rVV10": {"on_each_member's_sign": {"agree": 3, "disagree": 0}, "on_each_pair's_order": {"agree": 3, "disagree": 0}, "mean_difference": -0.13, "mean_absolute_difference_as_percent_of_the_mean_size": 19.2, "mean_absolute_difference_in_changes_between_members_as_percent_of_their_mean_size": 24.3}, "RPBE against r²SCAN+rVV10": {"on_each_member's_sign": {"agree": 3, "disagree": 0}, "on_each_pair's_order": {"agree": 3, "disagree": 0}, "mean_difference": -0.0867, "mean_absolute_difference_as_percent_of_the_mean_size": 12.1, "mean_absolute_difference_in_changes_between_members_as_percent_of_their_mean_size": 11.3}, "TASK against r²SCAN+rVV10": {"on_each_member's_sign": {"agree": 3, "disagree": 0}, "on_each_pair's_order": {"agree": 3, "disagree": 0}, "mean_difference": 0.103, "mean_absolute_difference_as_percent_of_the_mean_size": 25.7, "mean_absolute_difference_in_changes_between_members_as_percent_of_their_mean_size": 35.7}}}, {"quantity": "the electron barrier at the top electrode, with the polarisation pointing away from it, with HSE06's band edges, in eV", "methods_and_checks": ["Each is a shorted, periodic stack at 0 K, relaxed in r²SCAN+rVV10 in VASP from one domain, with interfaces that the learned potential PET-MAD proposed. The other methods are single points on that structure. The electrodes are strained onto the film, by amounts and in cells that can differ between members. An alloy is one ordered arrangement. A stack with an electrode of pure Fe, Co or Ni has collinear spin, and any other has no spin, even if it's magnetic. A barrier is the distance from the Fermi level to the film's band edge, extrapolated to its outermost cations along the straight line of the electrostatic potential at its middle's atoms, whose slope is the field. In a polar (001) fluorite that line is fitted with a tail from each face, which falls to 31% a plane, so its field is the one that the middle would have without the faces' distortions. The values with HSE06's edges are r²SCAN+rVV10's, moved by HSE06's shift of the edge in the film's bulk, so for one bulk their changes are r²SCAN+rVV10's own. These ideal interfaces miss our marks against measured ones, which are rough, oxidised and full of defects. Our 52 barriers with HSE06's edges are a mean of 0.6 eV (28%) off, counting three that we couldn't calculate as wholly wrong, and their changes between electrodes 0.47 eV (94%), with 71% of signs right. In GaN the Fermi level always came out too near the valence band, by up to 1.2 eV. In our own tests, HSE06 in the whole stack differed from its edges alone by a mean of 0.15 eV, and by up to 0.7 (25%). An electrode twice as thick moved two stacks' barriers by up to 0.07 eV (3%), and Quantum ESPRESSO matched VASP's PBEsol barriers to a mean of 0.01 eV (under 1%). Faces of nearly the same energy can have very different barriers, and the search can miss a lower one. Between HfO₂, Hf₀.₅Zr₀.₅O₂ and ZrO₂ on one electrode, beyond the usual shift between those films, 30% of the barriers differed by over 0.25 eV (14% of their mean), and the worst by 2.5 eV, which can reverse the change on switching. So such a difference may come from the face that was found, and not from the film or electrode."], "members": [{"member": "Mo(110)", "note": "Its cell has 80 Å², with an electrode strained by up to 3%. The film is reconstructed at the face that the polarisation points towards, which can move a barrier by several tenths of an eV. It has doubts on the k-mesh.", "HSE06's edges on r²SCAN+rVV10's line-up": 1.7}, {"member": "Ti-ended TiN(111)", "note": "Its cell has 80 Å², with an electrode strained by up to 2%. The film is reconstructed at the face that the polarisation points towards, which can move a barrier by several tenths of an eV. It has doubts on spin, carriers that may spill into the film in r²SCAN+rVV10 and a barrier that electrons in the film probably pin.", "HSE06's edges on r²SCAN+rVV10's line-up": 1.37}, {"member": "W(110)", "note": "Its cell has 80 Å², with an electrode strained by up to 3%.", "HSE06's edges on r²SCAN+rVV10's line-up": 1.87}]}, {"quantity": "the electron barrier at the top electrode, with the polarisation pointing away from it, in eV", "methods_and_checks": ["Each is a shorted, periodic stack at 0 K, relaxed in r²SCAN+rVV10 in VASP from one domain, with interfaces that the learned potential PET-MAD proposed. The other methods are single points on that structure. The electrodes are strained onto the film, by amounts and in cells that can differ between members. An alloy is one ordered arrangement. A stack with an electrode of pure Fe, Co or Ni has collinear spin, and any other has no spin, even if it's magnetic. A barrier is the distance from the Fermi level to the film's band edge, extrapolated to its outermost cations along the straight line of the electrostatic potential at its middle's atoms, whose slope is the field. In a polar (001) fluorite that line is fitted with a tail from each face, which falls to 31% a plane, so its field is the one that the middle would have without the faces' distortions. These ideal interfaces miss our marks against measured ones, which are rough, oxidised and full of defects. Our 52 barriers with HSE06's edges are a mean of 0.6 eV (28%) off, counting three that we couldn't calculate as wholly wrong, and their changes between electrodes 0.47 eV (94%), with 71% of signs right. In GaN the Fermi level always came out too near the valence band, by up to 1.2 eV. In our own tests, HSE06 in the whole stack differed from its edges alone by a mean of 0.15 eV, and by up to 0.7 (25%). An electrode twice as thick moved two stacks' barriers by up to 0.07 eV (3%), and Quantum ESPRESSO matched VASP's PBEsol barriers to a mean of 0.01 eV (under 1%). Faces of nearly the same energy can have very different barriers, and the search can miss a lower one. Between HfO₂, Hf₀.₅Zr₀.₅O₂ and ZrO₂ on one electrode, beyond the usual shift between those films, 30% of the barriers differed by over 0.25 eV (14% of their mean), and the worst by 2.5 eV, which can reverse the change on switching. So such a difference may come from the face that was found, and not from the film or electrode."], "members": [{"member": "Mo(110)", "note": "Its cell has 80 Å², with an electrode strained by up to 3%. The film is reconstructed at the face that the polarisation points towards, which can move a barrier by several tenths of an eV. It has doubts on the k-mesh.", "r²SCAN+rVV10": 1.29, "PBEsol": 1.06, "LDA": 1.02, "RPBE": 1.12, "TASK": 1.58}, {"member": "Ti-ended TiN(111)", "note": "Its cell has 80 Å², with an electrode strained by up to 2%. The film is reconstructed at the face that the polarisation points towards, which can move a barrier by several tenths of an eV. It has doubts on spin, carriers that may spill into the film in r²SCAN+rVV10 and a barrier that electrons in the film probably pin.", "r²SCAN+rVV10": 0.96, "PBEsol": 0.82, "LDA": 0.8, "RPBE": 0.85, "TASK": 1.16}, {"member": "W(110)", "note": "Its cell has 80 Å², with an electrode strained by up to 3%.", "r²SCAN+rVV10": 1.46, "PBEsol": 1.22, "LDA": 1.17, "RPBE": 1.27, "TASK": 1.77}], "agreement": {"margin": 0.05, "all methods": {"on_each_member's_sign": {"agree": 3, "disagree": 0}, "on_each_pair's_order": {"agree": 3, "disagree": 0}}, "PBEsol against r²SCAN+rVV10": {"on_each_member's_sign": {"agree": 3, "disagree": 0}, "on_each_pair's_order": {"agree": 3, "disagree": 0}, "mean_difference": -0.203, "mean_absolute_difference_as_percent_of_the_mean_size": 16.4, "mean_absolute_difference_in_changes_between_members_as_percent_of_their_mean_size": 20.0}, "LDA against r²SCAN+rVV10": {"on_each_member's_sign": {"agree": 3, "disagree": 0}, "on_each_pair's_order": {"agree": 3, "disagree": 0}, "mean_difference": -0.24, "mean_absolute_difference_as_percent_of_the_mean_size": 19.4, "mean_absolute_difference_in_changes_between_members_as_percent_of_their_mean_size": 26.0}, "RPBE against r²SCAN+rVV10": {"on_each_member's_sign": {"agree": 3, "disagree": 0}, "on_each_pair's_order": {"agree": 3, "disagree": 0}, "mean_difference": -0.157, "mean_absolute_difference_as_percent_of_the_mean_size": 12.7, "mean_absolute_difference_in_changes_between_members_as_percent_of_their_mean_size": 16.0}, "TASK against r²SCAN+rVV10": {"on_each_member's_sign": {"agree": 3, "disagree": 0}, "on_each_pair's_order": {"agree": 3, "disagree": 0}, "mean_difference": 0.267, "mean_absolute_difference_as_percent_of_the_mean_size": 21.6, "mean_absolute_difference_in_changes_between_members_as_percent_of_their_mean_size": 22.0}}}, {"quantity": "the upward polarisation in the film's middle, as a share of the bulk's at the same strain, after relaxing from the upward state", "methods_and_checks": ["Each is a shorted, periodic stack at 0 K, relaxed in r²SCAN+rVV10 in VASP from one domain, with interfaces that the learned potential PET-MAD proposed. The other methods are single points on that structure. The electrodes are strained onto the film, by amounts and in cells that can differ between members. An alloy is one ordered arrangement. A stack with an electrode of pure Fe, Co or Ni has collinear spin, and any other has no spin, even if it's magnetic. The barriers' changes on switching also miss our mark. Eight are a mean of 0.7 eV (130%) from measured ones, which is worse than guessing no change. SrRuO₃'s screening length on BaTiO₃ is 2.1 and 3.4 times two measured ones. An electrode twice as thick moved two stacks' changes by 0.05 eV (14 and 10%). Faces of nearly the same energy can have very different barriers, and the search can miss a lower one. Between HfO₂, Hf₀.₅Zr₀.₅O₂ and ZrO₂ on one electrode, beyond the usual shift between those films, 30% of the barriers differed by over 0.25 eV (14% of their mean), and the worst by 2.5 eV, which can reverse the change on switching. So such a difference may come from the face that was found, and not from the film or electrode."], "members": [{"member": "Mo(110)", "note": "Its cell has 80 Å², with an electrode strained by up to 3%. The film is reconstructed at the face that the polarisation points towards, which can move a barrier by several tenths of an eV. It has doubts on the k-mesh.", "r²SCAN+rVV10": 0.84}, {"member": "Ti-ended TiN(111)", "note": "Its cell has 80 Å², with an electrode strained by up to 2%. The film is reconstructed at the face that the polarisation points towards, which can move a barrier by several tenths of an eV. It has doubts on spin, carriers that may spill into the film in r²SCAN+rVV10 and a barrier that electrons in the film probably pin.", "r²SCAN+rVV10": 0.83}, {"member": "W(110)", "note": "Its cell has 80 Å², with an electrode strained by up to 3%.", "r²SCAN+rVV10": 0.94}]}, {"quantity": "the downward polarisation in the film's middle, as a share of the bulk's at the same strain, after relaxing from the downward state", "methods_and_checks": ["Each is a shorted, periodic stack at 0 K, relaxed in r²SCAN+rVV10 in VASP from one domain, with interfaces that the learned potential PET-MAD proposed. The other methods are single points on that structure. The electrodes are strained onto the film, by amounts and in cells that can differ between members. An alloy is one ordered arrangement. A stack with an electrode of pure Fe, Co or Ni has collinear spin, and any other has no spin, even if it's magnetic. The barriers' changes on switching also miss our mark. Eight are a mean of 0.7 eV (130%) from measured ones, which is worse than guessing no change. SrRuO₃'s screening length on BaTiO₃ is 2.1 and 3.4 times two measured ones. An electrode twice as thick moved two stacks' changes by 0.05 eV (14 and 10%). Faces of nearly the same energy can have very different barriers, and the search can miss a lower one. Between HfO₂, Hf₀.₅Zr₀.₅O₂ and ZrO₂ on one electrode, beyond the usual shift between those films, 30% of the barriers differed by over 0.25 eV (14% of their mean), and the worst by 2.5 eV, which can reverse the change on switching. So such a difference may come from the face that was found, and not from the film or electrode."], "members": [{"member": "Mo(110)", "note": "Its cell has 80 Å², with an electrode strained by up to 3%. The film is reconstructed at the face that the polarisation points towards, which can move a barrier by several tenths of an eV. It has doubts on the k-mesh.", "r²SCAN+rVV10": 1.01}, {"member": "Ti-ended TiN(111)", "note": "Its cell has 80 Å², with an electrode strained by up to 2%. The film is reconstructed at the face that the polarisation points towards, which can move a barrier by several tenths of an eV. It has doubts on spin, carriers that may spill into the film in r²SCAN+rVV10 and a barrier that electrons in the film probably pin.", "r²SCAN+rVV10": 0.83}, {"member": "W(110)", "note": "Its cell has 80 Å², with an electrode strained by up to 3%.", "r²SCAN+rVV10": 1.08}]}, {"quantity": "the top electrode's electron barrier with the polarisation pointing away from it, less that with it pointing towards it, in eV", "methods_and_checks": ["Each is a shorted, periodic stack at 0 K, relaxed in r²SCAN+rVV10 in VASP from one domain, with interfaces that the learned potential PET-MAD proposed. The other methods are single points on that structure. The electrodes are strained onto the film, by amounts and in cells that can differ between members. An alloy is one ordered arrangement. A stack with an electrode of pure Fe, Co or Ni has collinear spin, and any other has no spin, even if it's magnetic. A barrier is the distance from the Fermi level to the film's band edge, extrapolated to its outermost cations along the straight line of the electrostatic potential at its middle's atoms, whose slope is the field. In a polar (001) fluorite that line is fitted with a tail from each face, which falls to 31% a plane, so its field is the one that the middle would have without the faces' distortions. A cubic electrode on a perovskite starts from one registry in both polarities, and otherwise each polarity has its own lowest interfaces. A change in their bonding can outweigh the imperfect screening, and reverse the sign. The barriers' changes on switching also miss our mark. Eight are a mean of 0.7 eV (130%) from measured ones, which is worse than guessing no change. SrRuO₃'s screening length on BaTiO₃ is 2.1 and 3.4 times two measured ones. An electrode twice as thick moved two stacks' changes by 0.05 eV (14 and 10%). Faces of nearly the same energy can have very different barriers, and the search can miss a lower one. Between HfO₂, Hf₀.₅Zr₀.₅O₂ and ZrO₂ on one electrode, beyond the usual shift between those films, 30% of the barriers differed by over 0.25 eV (14% of their mean), and the worst by 2.5 eV, which can reverse the change on switching. So such a difference may come from the face that was found, and not from the film or electrode."], "members": [{"member": "Mo(110)", "note": "Its cell has 80 Å², with an electrode strained by up to 3%. The film is reconstructed at the face that the polarisation points towards, which can move a barrier by several tenths of an eV. It has doubts on the k-mesh.", "r²SCAN+rVV10": 0.68, "PBEsol": 0.55, "LDA": 0.54, "RPBE": 0.58, "TASK": 0.82}, {"member": "Ti-ended TiN(111)", "note": "Its cell has 80 Å², with an electrode strained by up to 2%. The film is reconstructed at the face that the polarisation points towards, which can move a barrier by several tenths of an eV. It has doubts on spin, carriers that may spill into the film in r²SCAN+rVV10 and a barrier that electrons in the film probably pin.", "r²SCAN+rVV10": 0.77, "PBEsol": 0.62, "LDA": 0.6, "RPBE": 0.69, "TASK": 1.09}, {"member": "W(110)", "note": "Its cell has 80 Å², with an electrode strained by up to 3%."}]}, {"quantity": "the top electrode's effective screening length, in Å", "methods_and_checks": ["Each is a shorted, periodic stack at 0 K, relaxed in r²SCAN+rVV10 in VASP from one domain, with interfaces that the learned potential PET-MAD proposed. The other methods are single points on that structure. The electrodes are strained onto the film, by amounts and in cells that can differ between members. An alloy is one ordered arrangement. A stack with an electrode of pure Fe, Co or Ni has collinear spin, and any other has no spin, even if it's magnetic. A barrier is the distance from the Fermi level to the film's band edge, extrapolated to its outermost cations along the straight line of the electrostatic potential at its middle's atoms, whose slope is the field. In a polar (001) fluorite that line is fitted with a tail from each face, which falls to 31% a plane, so its field is the one that the middle would have without the faces' distortions. The effective screening length is ε₀ times the barrier's change on switching, over the displacement field's. A cubic electrode on a perovskite starts from one registry in both polarities, and otherwise each polarity has its own lowest interfaces. A change in their bonding can outweigh the imperfect screening, and reverse the sign. The barriers' changes on switching also miss our mark. Eight are a mean of 0.7 eV (130%) from measured ones, which is worse than guessing no change. SrRuO₃'s screening length on BaTiO₃ is 2.1 and 3.4 times two measured ones. An electrode twice as thick moved two stacks' changes by 0.05 eV (14 and 10%). Faces of nearly the same energy can have very different barriers, and the search can miss a lower one. Between HfO₂, Hf₀.₅Zr₀.₅O₂ and ZrO₂ on one electrode, beyond the usual shift between those films, 30% of the barriers differed by over 0.25 eV (14% of their mean), and the worst by 2.5 eV, which can reverse the change on switching. So such a difference may come from the face that was found, and not from the film or electrode."], "members": [{"member": "Mo(110)", "note": "Its cell has 80 Å², with an electrode strained by up to 3%. The film is reconstructed at the face that the polarisation points towards, which can move a barrier by several tenths of an eV. It has doubts on the k-mesh.", "r²SCAN+rVV10": 0.061}, {"member": "Ti-ended TiN(111)", "note": "Its cell has 80 Å², with an electrode strained by up to 2%. The film is reconstructed at the face that the polarisation points towards, which can move a barrier by several tenths of an eV. It has doubts on spin, carriers that may spill into the film in r²SCAN+rVV10 and a barrier that electrons in the film probably pin.", "r²SCAN+rVV10": 0.078}, {"member": "W(110)", "note": "Its cell has 80 Å², with an electrode strained by up to 3%."}]}, {"quantity": "the built-in voltage, as the top's electron barrier less the bottom's at no displacement field, in V", "methods_and_checks": ["Each is a shorted, periodic stack at 0 K, relaxed in r²SCAN+rVV10 in VASP from one domain, with interfaces that the learned potential PET-MAD proposed. The other methods are single points on that structure. The electrodes are strained onto the film, by amounts and in cells that can differ between members. An alloy is one ordered arrangement. A stack with an electrode of pure Fe, Co or Ni has collinear spin, and any other has no spin, even if it's magnetic. A barrier is the distance from the Fermi level to the film's band edge, extrapolated to its outermost cations along the straight line of the electrostatic potential at its middle's atoms, whose slope is the field. In a polar (001) fluorite that line is fitted with a tail from each face, which falls to 31% a plane, so its field is the one that the middle would have without the faces' distortions. The four built-in voltages that we checked against measurements were a mean of 1.3 V (about 190%) off, and two had the wrong sign. Faces of nearly the same energy can have very different barriers, and the search can miss a lower one. Between HfO₂, Hf₀.₅Zr₀.₅O₂ and ZrO₂ on one electrode, beyond the usual shift between those films, 30% of the barriers differed by over 0.25 eV (14% of their mean), and the worst by 2.5 eV, which can reverse the change on switching. So such a difference may come from the face that was found, and not from the film or electrode."], "members": [{"member": "Mo(110)", "note": "Its cell has 80 Å², with an electrode strained by up to 3%. The film is reconstructed at the face that the polarisation points towards, which can move a barrier by several tenths of an eV. It has doubts on the k-mesh.", "r²SCAN+rVV10": -0.45, "PBEsol": -0.38, "LDA": -0.37, "RPBE": -0.39, "TASK": -0.51}, {"member": "Ti-ended TiN(111)", "note": "Its cell has 80 Å², with an electrode strained by up to 2%. The film is reconstructed at the face that the polarisation points towards, which can move a barrier by several tenths of an eV. It has doubts on spin, carriers that may spill into the film in r²SCAN+rVV10 and a barrier that electrons in the film probably pin.", "r²SCAN+rVV10": 0.04, "PBEsol": 0.04, "LDA": 0.03, "RPBE": 0.03, "TASK": 0.02}, {"member": "W(110)", "note": "Its cell has 80 Å², with an electrode strained by up to 3%."}]}, {"quantity": "the energy polarised upwards less downwards, in J/m²", "methods_and_checks": ["Each is a shorted, periodic stack at 0 K, relaxed in r²SCAN+rVV10 in VASP from one domain, with interfaces that the learned potential PET-MAD proposed. The other methods are single points on that structure. The electrodes are strained onto the film, by amounts and in cells that can differ between members. An alloy is one ordered arrangement. A stack with an electrode of pure Fe, Co or Ni has collinear spin, and any other has no spin, even if it's magnetic. These energies have no measured values to be checked against. Faces of nearly the same energy can have very different barriers, and the search can miss a lower one. Between HfO₂, Hf₀.₅Zr₀.₅O₂ and ZrO₂ on one electrode, beyond the usual shift between those films, 30% of the barriers differed by over 0.25 eV (14% of their mean), and the worst by 2.5 eV, which can reverse the change on switching. So such a difference may come from the face that was found, and not from the film or electrode."], "members": [{"member": "Mo(110)", "note": "Its cell has 80 Å², with an electrode strained by up to 3%. The film is reconstructed at the face that the polarisation points towards, which can move a barrier by several tenths of an eV. It has doubts on the k-mesh.", "r²SCAN+rVV10": -0.06, "LDA": -0.19, "RPBE": 0.03}, {"member": "Ti-ended TiN(111)", "note": "Its cell has 80 Å², with an electrode strained by up to 2%. The film is reconstructed at the face that the polarisation points towards, which can move a barrier by several tenths of an eV. It has doubts on spin, carriers that may spill into the film in r²SCAN+rVV10 and a barrier that electrons in the film probably pin.", "r²SCAN+rVV10": -0.18, "PBEsol": -0.19, "LDA": -0.19, "RPBE": -0.17}, {"member": "W(110)", "note": "Its cell has 80 Å², with an electrode strained by up to 3%.", "r²SCAN+rVV10": 0.0, "PBEsol": -0.01, "LDA": -0.04, "RPBE": 0.07}]}, {"quantity": "the energy of the change, with the film polarised upwards, in eV for each atom or OH added, removed or replaced, against the gases' molecules", "methods_and_checks": ["Each is a shorted, periodic stack at 0 K, relaxed in r²SCAN+rVV10 in VASP from one domain, with interfaces that the learned potential PET-MAD proposed. The other methods are single points on that structure. The electrodes are strained onto the film, by amounts and in cells that can differ between members. An alloy is one ordered arrangement. A stack with an electrode of pure Fe, Co or Ni has collinear spin, and any other has no spin, even if it's magnetic. These energies have no measured values to be checked against. Faces of nearly the same energy can have very different barriers, and the search can miss a lower one. Between HfO₂, Hf₀.₅Zr₀.₅O₂ and ZrO₂ on one electrode, beyond the usual shift between those films, 30% of the barriers differed by over 0.25 eV (14% of their mean), and the worst by 2.5 eV, which can reverse the change on switching. So such a difference may come from the face that was found, and not from the film or electrode."], "members": [{"member": "Mo(110)", "note": "Its cell has 80 Å², with an electrode strained by up to 3%. The film is reconstructed at the face that the polarisation points towards, which can move a barrier by several tenths of an eV. It has doubts on the k-mesh.", "r²SCAN+rVV10": 2.12, "PBEsol": 1.85, "LDA": 1.86, "RPBE": 2.13}, {"member": "Ti-ended TiN(111)", "note": "Its cell has 80 Å², with an electrode strained by up to 2%. The film is reconstructed at the face that the polarisation points towards, which can move a barrier by several tenths of an eV. It has doubts on spin, carriers that may spill into the film in r²SCAN+rVV10 and a barrier that electrons in the film probably pin.", "r²SCAN+rVV10": 1.73, "PBEsol": 1.64, "LDA": 1.77, "RPBE": 1.67}, {"member": "W(110)", "note": "Its cell has 80 Å², with an electrode strained by up to 3%.", "r²SCAN+rVV10": 1.97, "PBEsol": 1.77, "LDA": 1.85, "RPBE": 1.95}], "agreement": {"margin": 0.05, "all methods": {"on_each_member's_sign": {"agree": 3, "disagree": 0}, "on_each_pair's_order": {"agree": 2, "disagree": 0, "too_close_to_tell": 1}}, "PBEsol against r²SCAN+rVV10": {"on_each_member's_sign": {"agree": 3, "disagree": 0}, "on_each_pair's_order": {"agree": 3, "disagree": 0}, "mean_difference": -0.187, "mean_absolute_difference_as_percent_of_the_mean_size": 9.6, "mean_absolute_difference_in_changes_between_members_as_percent_of_their_mean_size": 46.2}, "LDA against r²SCAN+rVV10": {"on_each_member's_sign": {"agree": 3, "disagree": 0}, "on_each_pair's_order": {"agree": 2, "disagree": 0, "too_close_to_tell": 1}, "mean_difference": -0.113, "mean_absolute_difference_as_percent_of_the_mean_size": 7.2, "mean_absolute_difference_in_changes_between_members_as_percent_of_their_mean_size": 76.9}, "RPBE against r²SCAN+rVV10": {"on_each_member's_sign": {"agree": 3, "disagree": 0}, "on_each_pair's_order": {"agree": 3, "disagree": 0}, "mean_difference": -0.0233, "mean_absolute_difference_as_percent_of_the_mean_size": 1.5, "mean_absolute_difference_in_changes_between_members_as_percent_of_their_mean_size": 17.9}}}, {"quantity": "the energy of the change, with the film polarised downwards, in eV for each atom or OH added, removed or replaced, against the gases' molecules", "methods_and_checks": ["Each is a shorted, periodic stack at 0 K, relaxed in r²SCAN+rVV10 in VASP from one domain, with interfaces that the learned potential PET-MAD proposed. The other methods are single points on that structure. The electrodes are strained onto the film, by amounts and in cells that can differ between members. An alloy is one ordered arrangement. A stack with an electrode of pure Fe, Co or Ni has collinear spin, and any other has no spin, even if it's magnetic. These energies have no measured values to be checked against. Faces of nearly the same energy can have very different barriers, and the search can miss a lower one. Between HfO₂, Hf₀.₅Zr₀.₅O₂ and ZrO₂ on one electrode, beyond the usual shift between those films, 30% of the barriers differed by over 0.25 eV (14% of their mean), and the worst by 2.5 eV, which can reverse the change on switching. So such a difference may come from the face that was found, and not from the film or electrode."], "members": [{"member": "Mo(110)", "note": "Its cell has 80 Å², with an electrode strained by up to 3%. The film is reconstructed at the face that the polarisation points towards, which can move a barrier by several tenths of an eV. It has doubts on the k-mesh.", "r²SCAN+rVV10": 2.22, "PBEsol": 2.06, "LDA": 2.18, "RPBE": 2.08}, {"member": "Ti-ended TiN(111)", "note": "Its cell has 80 Å², with an electrode strained by up to 2%. The film is reconstructed at the face that the polarisation points towards, which can move a barrier by several tenths of an eV. It has doubts on spin, carriers that may spill into the film in r²SCAN+rVV10 and a barrier that electrons in the film probably pin.", "r²SCAN+rVV10": 2.02, "PBEsol": 1.95, "LDA": 2.09, "RPBE": 1.95}, {"member": "W(110)", "note": "Its cell has 80 Å², with an electrode strained by up to 3%.", "r²SCAN+rVV10": 1.97, "PBEsol": 1.79, "LDA": 1.92, "RPBE": 1.83}], "agreement": {"margin": 0.05, "all methods": {"on_each_member's_sign": {"agree": 3, "disagree": 0}, "on_each_pair's_order": {"agree": 2, "disagree": 0, "too_close_to_tell": 1}}, "PBEsol against r²SCAN+rVV10": {"on_each_member's_sign": {"agree": 3, "disagree": 0}, "on_each_pair's_order": {"agree": 2, "disagree": 0, "too_close_to_tell": 1}, "mean_difference": -0.137, "mean_absolute_difference_as_percent_of_the_mean_size": 6.6, "mean_absolute_difference_in_changes_between_members_as_percent_of_their_mean_size": 44.0}, "LDA against r²SCAN+rVV10": {"on_each_member's_sign": {"agree": 3, "disagree": 0}, "on_each_pair's_order": {"agree": 2, "disagree": 0, "too_close_to_tell": 1}, "mean_difference": -0.00667, "mean_absolute_difference_as_percent_of_the_mean_size": 2.6, "mean_absolute_difference_in_changes_between_members_as_percent_of_their_mean_size": 48.0}, "RPBE against r²SCAN+rVV10": {"on_each_member's_sign": {"agree": 3, "disagree": 0}, "on_each_pair's_order": {"agree": 2, "disagree": 0, "too_close_to_tell": 1}, "mean_difference": -0.117, "mean_absolute_difference_as_percent_of_the_mean_size": 5.6, "mean_absolute_difference_in_changes_between_members_as_percent_of_their_mean_size": 28.0}}}]}